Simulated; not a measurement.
{"formula": "Fe2CuGe2", "space_group": "Pmma", "property": "altermagnetism and spin splitting", "method": {"name": "r²SCAN", "program": "dft", "known_error": "Its classing of a given order agreed with a second analysis for all 137 antiferromagnets in our tests, so it is as sure as the calculated order and structure."}, "notes": ["The remaining notes are on the crystal's structure and ground state.", "r²SCAN puts the magnetic metals Cr, Fe and Co too low in energy beside many of their compounds, so one that has been made can seem unstable, most of all where that element is among its competing phases.", "r²SCAN can give a metal moments that are too large, or that the real one lacks, and can choose the wrong order."], "caution": "The crystal's structure or ground state is in some doubt; see the notes after the results.", "structure": {"cell": {"a": 4.918, "b": 3.97, "c": 6.92}, "sites": [["Fe", "2a", 0, 0, 0], ["Fe", "2e", 0.25, 0, 0.3447], ["Cu", "2d", 0, 0.5, 0.5], ["Ge", "2e", 0.25, 0, 0.6913], ["Ge", "2f", 0.25, 0.5, 0.1356]], "relaxed_in": "r²SCAN", "starting_structure": "a measured one from the Crystallography Open Database"}, "values": {"is_altermagnet": false, "largest_spin_moment_within_a_sphere_μB": 2.37, "best_other_order_less_best_altermagnet_meV_per_magnetic_atom": -238}, "ground_state": {"method": "r²SCAN", "program": "dft", "energy_above_hull_meV_per_atom": 52, "magnetic_order": "antiferromagnetic"}, "notes_on_the_results": {"notes": ["In the calculated order, spins are parallel out to 2.46 Å, and opposed in all of the Fe1–Fe2 pairs at 2.68 Å and in all of the Fe2–Fe2 pairs at 3.27 Å. An element's sites are numbered as they come in the structure. The real crystal's pattern can be another.", "It isn't an altermagnet, since a translation takes one spin's atoms to the other's, which makes the two spins' bands the same at every k-point. Of the orders that were searched, the best altermagnet lies 238 meV per Fe higher. That compares the best order of each sort on the structure and k-points of the search's rougher runs, and so leaves out what each gains by relaxing.", "The remaining notes are on the crystal's structure and ground state.", "Against the structure on which the magnetic orders were first compared, the lowest one's relaxation strains the crystal by up to 2.6% and shifts atoms by up to 0.12 Å."]}}